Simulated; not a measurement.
{"formula": "SnTa2O6", "space_group": "C2/c", "property": "point defect", "of": {"defect": "Dy on Sn's site"}, "method": {"name": "r²SCAN supercell at one k-point, searched from several starting structures in PBEsol, corrected for its size, and set against HSE06's band edges, with the 4f electrons of Dy held in the core, as many as Dy³⁺ has", "program": "VASP 6.6.1, with our DFT code for the band edges and the permittivity, and pydefect 0.10.1 for the correction", "known_error": "This sort of defect wasn't checked systematically, but donors' levels deeper than 0.1 eV were 0.4 eV from measured ones on average, and anion vacancies' 0.6 eV; any level at which the 4f shell of Dy gains or loses an electron is missing, and so is any charge that needs one; formation energies were 0.5 eV off for Schottky and Frenkel pairs, nearly all in halides, and a like calculation of neutral oxygen vacancies was 0.8 eV off."}, "notes": ["Charges from +1 to −1 were calculated, in a supercell of 72 atoms whose images lie 10.4 Å apart. There, at one mean-value k-point, away from Γ, VASP relaxed seven defect structures with PBEsol, and then, with r²SCAN, the best at each charge that the defect held. A relaxation stops, often at its first step in the second functional, once it is predicted to gain under 4 meV more in the first or 8 meV in the second, and that gain is counted. One that runs out of steps may have up to 50 meV left. The size correction (after Kumagai and Oba) uses a static permittivity of 21 to 123 by axis.", "Only the nearest neighbours are listed, so longer bonds may be left out. In such a compound of Ta, HSE06's gap may be too wide as well as too narrow, and the levels' depths err with it. The edges' error also passes into the formation energies of charged states, and of those with a shallow or localised carrier.", "The remaining notes are on the crystal's structure and ground state.", "The gap in r²SCAN is typically 20 to 30% too narrow, by our tests."], "caution": "Some of these results are doubtful; see the notes after them.", "structure": {"cell": {"a": 17.264, "b": 4.87, "c": 5.556, "beta": 91.38}, "sites": [["Sn", "4e", 0, 0.2289, 0.25], ["Ta", "8f", 0.1699, 0.2434, 0.6635], ["O", "8f", 0.073, 0.08, 0.5945], ["O", "8f", 0.1442, 0.4594, 0.928], ["O", "8f", 0.2188, 0.062, 0.3515]], "relaxed_in": "r²SCAN", "starting_structure": "a calculated one from the Materials Project"}, "values": {"host_band_gap_eV": 3.03, "stable_charges": [1], "further_charges_may_be_stable": true, "transition_levels": [], "formation_energy_with_fermi_level_at_valence_band_top_eV": {"+1": -0.49}, "formation_energy_with_fermi_level_in_mid_gap_eV": 1.03, "growth_for_these_energies": {"favours_the_defect": "most", "chemical_potentials_from_elements_at_0_K_eV": {"Dy": -6.15, "Sn": 0.0}, "in_equilibrium_with": ["elemental Sn", "solid DyTa₇O₁₉ from the Materials Project", "solid DyTaO₄ from the Materials Project"]}}, "ground_state": {"method": "r²SCAN", "program": "our DFT code", "energy_above_hull_meV_per_atom": 0, "magnetic_order": "none"}, "notes_on_the_results": {"notes": ["Aligned by the mean electrostatic potential, HSE06's valence-band top lies 0.29 eV below r²SCAN's, and its conduction-band bottom 0.33 eV above r²SCAN's, whose gap is 2.42 eV with the supercell's settings. These values leave out spin–orbit coupling, which narrows the ground state's gap by 0.05 eV. Unless it is said below, a deep level stays put while those edges move, so its depth changes by that edge's shift.", "It isn't known whether the defect can turn negative.", "At a charge of +1, it has 4 O at 2.14 to 2.33 Å, where Sn had 4 O at 2.16 to 2.38 Å. At a charge of 0 the defect has the localised electron. 60% of its orbital is on one Ta, with 16% in all on two more Ta nearby. The first Ta's 6 bonds to O, of 1.89 to 2.14 Å, lengthen by between 0.00 and 0.13 Å.", "The 4f electrons of Dy are held in the core, so any band edge, level or trapping that they would bring is left out. At a charge of −1 the extra electrons spread widely from each of the search's usual starting structures that settled in PBEsol, whose conduction band lies too low. So three distorted starting structures were relaxed again at a k-point where that band lies 0.16 eV higher. None gave a settled structure with those electrons localised in the gap. A DX centre isn't ruled out.", "These further numbers aren't settled. The distortion that traps the electron costs 1.05 eV, so that its light would peak at 1.84 eV.", "An electron traps itself beside it by 0.14 eV, and in the perfect crystal by perhaps 0.19 eV, so the defect hardly binds it, and the energy and levels at a charge of 0 aren't counted.", "These numbers aren't settled, and are only for information. With the Fermi level at the valence-band top, the formation energy came out at 2.40 eV at a charge of 0. A localised carrier's energy is from an orbital of the distorted cell without it, and moves with its band edge from r²SCAN to HSE06. Counted from the valence-band top, the runs put the level (+1/0) at 2.89 eV.", "O₂ is taken as no richer than at 1000 K and 1 bar, and all else is at 0 K. With the Fermi level less than 0.49 eV above the valence-band top its energy is below zero, so it would form until it had pushed the Fermi level back.", "The remaining notes are on the crystal's structure and ground state.", "The crystal's relaxation began in space group Cc with 18 atoms in the primitive cell, and ended within 0.03 Å of the higher symmetry of space group C2/c."]}, "run_times": {"this_property": ["Our DFT code, r²SCAN single point (18 atoms, 36 k-points): 8 s on 4 vCPUs (AMD EPYC).", "Our DFT code, HSE06 single point with band energies (18 atoms, 36 k-points, bands at 3 k-points): 67 s on 16 vCPUs (AMD EPYC).", "Our DFT code, r²SCAN single point with band energies (18 atoms, 100 k-points, bands at 4 k-points): 13 s on 4 vCPUs (AMD EPYC).", "Our DFT code, r²SCAN DFPT Γ-point phonons, permittivity and Born charges with their ground state (18 atoms, 72 k-points, further k-points of its own for the field's response): 49 s on 16 vCPUs (AMD EPYC).", "pydefect, finite-size charge corrections, 11 runs: 2 to 3 s each on 4 vCPUs (AMD EPYC), summing to 31 s.", "Its runs, timed or not, include those on the perfect crystal, and any on an element, but not those behind its hull of competing phases."]}}